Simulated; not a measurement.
{"formula": "Cu15Zn4Si", "space_group": "P4/mmm", "property": "electric field gradients and quadrupole couplings", "method": {"name": "r²SCAN", "program": "dft", "known_error": "In our tests on 74 crystals, 83 quadrupole couplings of various elements lay typically 10% from the measured ones, and within 25% four times in five, though small ones can be far off."}, "notes": ["The gradients are for atoms at rest. Vzz is the tensor's principal value of largest size. A coupling is the size of eQVzz/h, for the isotope's tabulated quadrupole moment Q (Stone, IAEA, INDC(NDS)-0833, 2021). A site's number counts its element's sites in the structure's order."], "caution": "Some of these results are doubtful; see the notes after them.", "structure": {"cell": {"a": 3.63, "c": 17.976}, "sites": [["Cu", "1a", 0, 0, 0], ["Cu", "2e", 0, 0.5, 0.5], ["Cu", "2g", 0, 0, 0.1983], ["Cu", "2g", 0, 0, 0.3995], ["Cu", "4i", 0, 0.5, 0.0968], ["Cu", "4i", 0, 0.5, 0.2991], ["Zn", "2h", 0.5, 0.5, 0.1989], ["Zn", "2h", 0.5, 0.5, 0.3996], ["Si", "1c", 0.5, 0.5, 0]], "relaxed_in": "r²SCAN", "starting_structure": "a calculated one from the Alexandria database"}, "values": {"sites": {"Cu1": {"Vzz_1e21_V_per_m2": -2.78, "asymmetry": 0.0, "Vzz_axis": "along c", "isotope": "63Cu", "quadrupole_coupling_size_MHz": 14.8, "highest_NQR_line_MHz": 7.41}, "Cu2": {"Vzz_1e21_V_per_m2": -1.86, "asymmetry": 0.06, "Vzz_axis": "at right angles to c", "isotope": "63Cu", "quadrupole_coupling_size_MHz": 9.92, "highest_NQR_line_MHz": 4.96}, "Cu3": {"Vzz_1e21_V_per_m2": -1.83, "asymmetry": 0.0, "Vzz_axis": "along c", "isotope": "63Cu", "quadrupole_coupling_size_MHz": 9.76, "highest_NQR_line_MHz": 4.88}, "Cu4": {"Vzz_1e21_V_per_m2": -1.84, "asymmetry": 0.0, "Vzz_axis": "along c", "isotope": "63Cu", "quadrupole_coupling_size_MHz": 9.81, "highest_NQR_line_MHz": 4.91}, "Cu5": {"Vzz_1e21_V_per_m2": -2.74, "asymmetry": 0.02, "Vzz_axis": "at right angles to c", "isotope": "63Cu", "quadrupole_coupling_size_MHz": 14.6, "highest_NQR_line_MHz": 7.28}, "Cu6": {"Vzz_1e21_V_per_m2": -1.95, "asymmetry": 0.04, "Vzz_axis": "at right angles to c", "isotope": "63Cu", "quadrupole_coupling_size_MHz": 10.4, "highest_NQR_line_MHz": 5.2}, "Zn1": {"Vzz_1e21_V_per_m2": 0.65, "asymmetry": 0.0, "isotope": "67Zn", "quadrupole_coupling_size_MHz": 1.92, "highest_NQR_line_MHz": 0.575}, "Zn2": {"Vzz_1e21_V_per_m2": 0.05, "asymmetry": 0.0, "isotope": "67Zn", "quadrupole_coupling_size_MHz": 0.154, "highest_NQR_line_MHz": 0.046}, "Si": {"Vzz_1e21_V_per_m2": -0.07, "asymmetry": 0.0}}}, "ground_state": {"method": "r²SCAN", "program": "dft", "energy_above_hull_meV_per_atom": 8, "magnetic_order": "none"}, "notes_on_the_results": {"notes": ["At Cu6, a coarser mesh of k-points changes the gradient by 7%.", "By Löwdin's projections, Cu1's d orbitals hold 9.74 electrons, and dxy + dx²−y² − (dxz + dyz)/2 − dz² is −0.05, with z along the axis of Vzz; Cu5's d orbitals hold 9.77 electrons, and dxy + dx²−y² − (dxz + dyz)/2 − dz² is −0.03, with z along the axis of Vzz; Cu6's d orbitals hold 9.81 electrons, and dxy + dx²−y² − (dxz + dyz)/2 − dz² is 0.00, with z along the axis of Vzz. These counts move charge from anions to cations, so they compare only between sites with like neighbours, and to about 0.03 electron. A positive imbalance makes Vzz more positive, but uneven p orbitals, which aren't counted, often outweigh it.", "At Zn1, Zn2 and Si, a coarser mesh of k-points may change the gradient by up to a quarter, or by 0.04 × 10²¹ V/m² where it is small."]}, "run_times": {"this_property": ["r²SCAN single point with electric field gradients, 2 runs (20 atoms): 39 s (392 k-points) and 61 s (784 k-points) on 16 vCPUs (Intel Xeon).", "r²SCAN single point (20 atoms, 900 k-points): 43 s on 16 vCPUs (AMD EPYC).", "Together these used 38 vCPU-minutes."]}}